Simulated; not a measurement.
{"formula": "Mg2ICl3", "space_group": "P-3m1", "property": "orbital make-up of the electronic states", "method": {"name": "r²SCAN+rVV10, with Löwdin's projections of the states", "program": "our DFT code", "known_error": "In our tests on 61 crystals, our DFT code and VASP agreed within 0.05 eV on a centre and 1 point on a share nine times in ten, but another choice of orbitals often changes a share by 10 to 60% of itself, and typically moves a centre by 0.1 eV, or by 0.3 for an early metal's d and 0.7 for a metal's p."}, "notes": ["Our DFT code projects the states on free atoms' orbitals, made orthogonal by Löwdin's method, and our own script averages over energy, so counts and shares are approximate.", "A shell's centre is the mean energy of the middle 80% of its filled states, over all its element's atoms, and its marks are the means around their 10% and 90% points. Its count includes its share of the bonds, so a formally empty shell has one too.", "Energies are from the valence-band top, and states are counted down to −17 eV. A shell may have gaps between its marks, so its centre is a mean and needn't be a level. Weight in a distant band can pull a mark far out, and the centre too.", "The shares of the highest filled and the lowest empty state are means over any states that are degenerate with them. Those within 0.3 eV can differ, since a flatter band nearby can outweigh that state.", "These states are calculated without spin–orbit coupling, which would split I 5p.", "The remaining notes are on the crystal's structure and ground state.", "The gap of a halide in r²SCAN+rVV10 is typically 25 to 35% too narrow, by our tests.", "With spin–orbit coupling a gap in r²SCAN+rVV10 is usually too narrow, so it needn't be nearer the real one than the gap without."], "caution": "Some of these results are doubtful; see the notes after them.", "structure": {"cell": {"a": 7.484, "c": 6.416}, "sites": [["Mg", "1a", 0, 0, 0], ["Mg", "3e", 0.5, 0, 0], ["I", "2d", "1/3", "2/3", 0.292], ["Cl", "6i", 0.1678, 0.8322, 0.7966]], "relaxed_in": "r²SCAN+rVV10", "starting_structure": "a calculated one from the Alexandria database"}, "values": {"filled_shells": {"I 5p": {"electrons_per_atom": 5.6, "centre_eV": -0.61, "lower_mark_eV": -2.7, "upper_mark_eV": -0.1}, "Cl 3p": {"electrons_per_atom": 5.7, "centre_eV": -2.38, "lower_mark_eV": -3.6, "upper_mark_eV": -1.1}}, "shares_within_0.3_eV_of_the_valence_band_top_percent": {"I 5p": 74, "Cl 3p": 24, "the rest": 2}, "shares_within_0.3_eV_of_the_conduction_band_bottom_percent": {"Cl 3p": 6, "I 5p": 4, "the rest": 89}, "shares_of_the_highest_filled_state_percent": {"I 5p": 80, "Cl 3p": 18, "the rest": 2}, "shares_of_the_lowest_empty_state_percent": {"Cl 3p": 5, "I 5p": 4, "the rest": 91}}, "ground_state": {"method": "r²SCAN+rVV10", "program": "our DFT code", "energy_above_hull_meV_per_atom": 25, "magnetic_order": "none"}, "notes_on_the_results": {"notes": ["The rest of the states lies in shells that aren't named, such as most elements' outer s, or in no orbital, as between the atoms. At the conduction-band bottom it is so large that the named shells are a poor description. Most metals' empty p shells aren't projected on, so their neighbours' counts and shares take in part of that weight."]}, "run_times": {"this_property": ["Our DFT code, r²SCAN+rVV10 single point with density of states (12 atoms, 4×4×4 k-mesh, 9×9×9 k-mesh for the density of states): 21 s on 16 vCPUs (Intel Xeon)."]}}